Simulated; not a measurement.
{"formula": "ZnV3O8", "space_group": "Iba2", "property": "refractive index and optical absorption", "method": {"name": "r²SCAN+U by independent particles, moved to HSE06's gap, without excitons, local fields, phonons or spin–orbit coupling", "program": "dft", "known_error": "We have no test on magnets, and in our tests on 54 other crystals with direct gaps over 1.2 eV, it missed the refractive index measured below the gap by 3% on average."}, "notes": ["In a magnet one shift for all transitions is crude, and those within an ion's own shell, which colour many such crystals, are missing.", "The onsets share the error of HSE06's gap. In our tests on seven magnetic oxides of Ti or V, HSE06's gap was 0.9 to 2.2 eV wider than the measured one.", "The remaining notes are on the crystal's structure and ground state.", "r²SCAN+U can choose the wrong magnetic order, or give one to a crystal that really has none.", "A U can give moments to a compound with one d electron that really has none, as it does the metal SrVO₃, and VO₂, whose ions really pair."], "caution": "The crystal's structure or ground state is in some doubt; see the notes after the results.", "values": {"refractive_index_at_long_wavelengths": 2.17, "electronic_permittivity": 4.71, "refractive_index_at_589_nm": 2.26, "refractive_index_at_589_nm_by_polarisation": {"along a": 2.28, "along b": 2.2, "along c": 2.3}, "birefringence_at_long_wavelengths": 0.086, "birefringence_at_589_nm": 0.099, "abbe_number": 16, "onset_of_direct_absorption_at_1_per_μm_eV": 3.1, "onset_above_band_gap_eV": 0.15, "onset_of_direct_absorption_at_10_per_μm_eV": 4.52, "direct_absorption_at_589_nm_per_μm": 0, "efficiency_of_an_ideal_solar_cell_0.5_μm_thick_by_direct_absorption_percent": 3.6}, "structure": {"cell": {"a": 9.83, "b": 14.3, "c": 8.417}, "sites": [["Zn", "8c", 0.1724, 0.1561, 0], ["V", "8c", 0.0561, 0.298, 0.6944], ["V", "8c", 0.1593, 0.1506, 0.3836], ["V", "8c", 0.1677, 0.4777, 0.189], ["O", "8c", 0.0106, 0.1105, 0.4358], ["O", "8c", 0.0179, 0.4203, 0.6838], ["O", "8c", 0.0877, 0.2335, 0.2044], ["O", "8c", 0.1451, 0.2623, 0.5319], ["O", "8c", 0.1508, 0.2733, 0.8568], ["O", "8c", 0.2277, 0.4232, 0.0289], ["O", "8c", 0.2247, 0.0815, 0.1997], ["O", "8c", 0.2176, 0.4197, 0.3449]], "relaxed_in": "r²SCAN+U (U = 1 eV on V)", "starting_structure": "a measured one from the Crystallography Open Database"}, "ground_state": {"method": "r²SCAN+U", "program": "dft", "energy_above_hull_meV_per_atom": 0, "magnetic_order": "ferromagnetic", "kind_of_order_is_decided_in_this_method": false}, "notes_on_the_results": {"notes": ["Every transition is moved up by 1.37 eV, which makes the least direct gap 2.97 eV, as in HSE06. The band gap in HSE06 is 2.95 eV, and without phonons nothing is absorbed between the two.", "The transition across r²SCAN+U's least direct gap, at Γ, is forbidden or nearly so: its Kane energy 2|p|²/m is under 0.01 eV. The first transition at that point whose mean Kane energy is 1 eV or more lies 1.83 eV higher.", "The polarisations' onsets lie close together: their spread, from where one reaches 1 per μm to where all do, is 0.04 eV.", "Up to 10 eV, the mean ε₂, smoothed, has peaks of 0.88 at 3.4 eV and 6.2 at 6.6 eV.", "Sunlight (AM1.5G) offers 2.1 mA/cm² above the band gap of 2.95 eV, of which a film 500 nm thick on a mirror, with no reflection at its front, absorbs 1.5. With only the radiative loss of a perfect absorber with that gap, a film's efficiency would be 3.6%.", "The remaining notes are on the crystal's structure and ground state.", "The magnetic order is undecided, since the lowest states are too close to rank with confidence.", "The gap depends on the order: in r²SCAN+U and on the same k-points, another state, with opposed spins and no net moment, has a gap that is 0.06 eV wider."]}, "run_times": {"this_property": ["HSE06 single point with band energies (48 atoms, 16 k-points, bands at 1 k-point, spin-polarised): 6.9 min on 32 vCPUs (AMD EPYC).", "r²SCAN+U single point with independent-particle optics, 2 runs (48 atoms, 72 k-points, spin-polarised): 2.8 min (1 k-point for the optics, 126 empty bands) and 28 min (192 empty bands) on 16 vCPUs (Intel Xeon).", "Together these used 12 vCPU-hours."]}}